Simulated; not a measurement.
{"material": "amorphous SiO₂/largely crystalline HfO₂ with an oxide layer of 75% B and 25% Zr", "family": "dipole layers between amorphous silica and largely crystalline hafnia", "design": {"dopant": "B", "codopant": "Zr", "share": 25}, "added_cations_1e14_per_cm2": {"B": 5.44, "Zr": 1.81}, "method": "Learned potentials made this structure. NEP89 quenched the two films, and PET-MAD relaxed them, and then, with every mass set to 25 u, melted the middle of the stack at 5000 K, held it at 3200 K for 4.5 ps, cooled it to 1400 K in 9 ps and then to 100 K, and relaxed it. r²SCAN at 500 eV (PAW, Γ point, dipole correction) then relaxed it for up to 12 steps, towards 0.12 eV/Å. Atoms tagged 0 stayed where the potentials put them, and those tagged 2 moved as one body. The undoped stacks' and crystalline oxides' values were calculated beforehand in the DFT code, with the same PAW files. A threshold shift is the vacuum step of a blank, which is the same stack with a layer of HfO₂, less this stack's.", "check_against_measurements": "This method missed its check: for six elements, differences between mean shifts were 0.32 V off, where 0.25 was allowed and predicting no change gives 0.44. That supports a large change's direction, and not its size. The other quantities are unchecked. No measured shift was compared for B. No measured shift was compared for Zr.", "limits": "There is no silicon channel, gate metal or fixed charge, and the layer was put at the interface by hand. The potentials have no explicit long-range electrostatics. PET-MAD's energies favour large dipoles more than r²SCAN's do, so it probably exaggerates differences between layers. The slab's free faces can set its gap. The melt's height is fixed by an assumed volume for each oxide, which the added thickness mostly repeats.", "note": "This is one small glass. Its step scatters from glass to glass by 0.6 to 1.2 V, depending on the layer, so only the mean of many is a prediction. A state's shares are as the DFT code divides it among the atoms, and another division would give other shares.", "zero_of_the_shifts": "The blank only adds HfO₂ to HfO₂, which should shift nothing, yet its vacuum step lies 0.26 ± 0.05 V from that of the stack with no layer, for an unknown cause. So the zero of these shifts is unsure by about that much, and those from the blank were mostly more negative than the measured ones. This layer's mean shift is negative from the blank and positive from the stack with no layer, so the calculation doesn't show which way it moves a threshold.", "threshold_shift_of_all_cells_V": {"mean": -0.006, "standard_error": 0.083, "cells": 126, "mean_from_the_stack_with_no_layer": 0.252}, "r2SCAN": {"vacuum_step_hafnia_less_silica_eV": -2.313, "slab_gap_eV": 4.045, "highest_filled_state_shares": {"Si": 0.03, "O": 0.96, "Hf": 0.0, "B": 0.0, "Zr": 0.01}, "lowest_empty_state_shares": {"Si": 0.0, "O": 0.37, "Hf": 0.51, "B": 0.0, "Zr": 0.11}, "threshold_shift_V": 0.447, "largest_force_left_eV_per_angstrom": 0.086, "dopants": {"B": {"effective_coordination_number": 3.1, "oxygen_bond_angstrom": 1.381, "share_of_its_oxygens_on_Si": 0.33, "share_of_its_oxygens_on_Hf": 0.5}, "Zr": {"effective_coordination_number": 4.47, "oxygen_bond_angstrom": 2.043, "share_of_its_oxygens_on_Si": 0.2, "share_of_its_oxygens_on_Hf": 0.5}}, "Si_O_Si_bridges": 41, "oxygens_on_one_Si": 14, "O_O_bonds": 0}, "structure_from_the_learned_potentials": {"cell_angstrom": [10.5, 10.5, 29.0], "elements": "Si O O O O Si O Si O O O O O O O O Si O O O O Si Si O Si Si Si Si O O O O O O O O O Si O O O Si Si O O O Si O Si Si Si Si O O Si O O O O O O O Si Si O O Si Si O Si O O O O O O O Hf O O O O O O Hf Hf Hf Hf Hf Hf Hf O O Hf Hf Hf Hf Hf Hf Hf Hf Hf Hf O O O O O Hf O O O Hf O O Hf O O O O O O O O O O O O O Hf O O Hf O O O O O Hf O O O O O O O O O B B O O Zr O O O O O B O B O Zr B B", "tags": "000001100110010111111111100010001000000110111110011101001001010011111110221112121112121112222121111112212212211121221112221222122211222211122112111111111111111111111", "positions_angstrom": [[9.438, 1.567, 7.441], [3.667, 6.087, 7.601], [10.252, 8.343, 5.821], [7.912, 2.169, 7.594], [0.241, 3.894, 8.722], [0.837, 7.57, 14.331], [5.187, 8.646, 15.986], [0.986, 3.529, 7.349], [6.335, 0.138, 7.356], [5.659, 7.742, 11.458], [5.261, 0.951, 11.818], [3.45, 8.221, 9.124], [4.907, 9.695, 5.464], [1.377, 2.277, 10.808], [9.073, 8.654, 8.32], [2.048, 3.764, 13.054], [2.235, 4.908, 14.238], [7.128, 2.597, 11.552], [0.572, 4.836, 11.038], [2.702, 0.655, 13.045], [1.34, 8.706, 13.248], [6.193, 6.557, 10.566], [7.683, 4.083, 11.582], [1.163, 6.063, 13.847], [10.012, 4.859, 9.772], [6.342, 1.71, 7.711], [2.511, 9.424, 8.534], [1.383, 8.343, 6.024], [9.75, 7.828, 14.434], [2.467, 2.821, 7.471], [5.47, 8.047, 7.404], [5.261, 2.635, 6.895], [8.653, 9.828, 13.053], [9.355, 0.16, 6.661], [1.267, 4.969, 6.675], [10.402, 2.577, 6.585], [9.43, 6.233, 9.061], [3.481, 10.419, 5.876], [10.253, 1.352, 8.835], [1.812, 10.371, 9.641], [5.081, 6.17, 9.492], [2.72, 5.62, 6.354], [0.372, 0.01, 16.605], [8.674, 4.156, 10.313], [6.001, 1.731, 9.316], [3.698, 8.843, 12.074], [0.951, 3.45, 11.865], [7.583, 8.795, 6.075], [6.082, 9.27, 6.54], [6.474, 1.308, 10.825], [2.696, 9.561, 13.122], [8.8, 7.65, 9.516], [2.229, 6.995, 5.59], [10.24, 0.279, 11.212], [9.071, 9.065, 6.732], [2.196, 9.582, 5.305], [7.485, 1.563, 15.919], [1.453, 8.596, 7.63], [3.56, 4.339, 5.688], [7.265, 7.274, 9.624], [3.37, 10.364, 7.516], [9.213, 8.411, 10.883], [4.518, 7.212, 8.413], [3.714, 2.834, 6.374], [7.609, 0.111, 10.755], [4.638, 0.735, 17.243], [8.902, 9.916, 11.467], [9.082, 9.312, 14.516], [1.981, 0.0, 16.588], [0.686, 0.964, 10.109], [6.597, 5.267, 11.415], [3.457, 1.497, 5.445], [0.185, 9.842, 21.668], [3.69, 2.068, 21.876], [1.57, 0.586, 19.508], [5.931, 5.516, 18.561], [5.394, 7.775, 19.972], [7.188, 0.596, 23.257], [3.527, 9.176, 18.504], [7.184, 9.841, 21.67], [10.421, 9.347, 17.642], [5.318, 0.822, 20.028], [9.211, 3.379, 20.079], [5.436, 7.002, 23.688], [7.27, 0.533, 19.753], [3.688, 0.594, 23.255], [7.301, 7.551, 19.179], [7.455, 4.064, 19.135], [0.191, 2.064, 19.265], [1.936, 8.433, 22.153], [8.937, 3.186, 22.172], [8.935, 4.56, 23.642], [1.938, 1.746, 23.692], [2.169, 4.305, 17.788], [5.437, 8.432, 22.152], [10.467, 5.13, 19.699], [6.568, 10.436, 16.41], [3.059, 8.794, 16.5], [8.854, 2.794, 16.496], [3.646, 0.587, 19.103], [3.446, 7.259, 19.354], [7.186, 5.852, 23.267], [3.686, 5.853, 23.266], [9.387, 0.602, 19.811], [8.936, 7.001, 23.688], [5.435, 9.807, 23.619], [5.835, 5.197, 15.117], [1.934, 4.56, 23.641], [5.438, 3.184, 22.173], [7.93, 4.309, 17.27], [1.569, 3.406, 19.962], [1.806, 8.262, 20.086], [0.186, 5.852, 23.265], [3.841, 2.178, 15.483], [3.685, 4.592, 21.687], [0.188, 0.596, 23.256], [7.019, 9.654, 18.37], [10.345, 1.455, 17.255], [1.573, 7.767, 15.762], [0.186, 4.594, 21.686], [5.436, 4.56, 23.641], [7.187, 4.594, 21.686], [1.485, 6.023, 18.791], [0.187, 2.071, 21.877], [8.94, 9.805, 23.62], [1.935, 7.002, 23.686], [5.509, 3.649, 19.887], [3.687, 7.316, 21.871], [0.186, 7.315, 21.869], [8.937, 8.431, 22.153], [9.591, 3.473, 14.851], [7.29, 7.245, 17.278], [1.939, 3.184, 22.172], [8.938, 1.744, 23.694], [7.186, 7.315, 21.87], [7.189, 2.07, 21.878], [10.14, 2.898, 12.63], [5.503, 8.387, 13.628], [0.174, 9.449, 19.574], [5.44, 1.745, 23.695], [1.938, 9.807, 23.621], [7.514, 2.102, 18.598], [0.151, 3.862, 17.995], [3.682, 9.841, 21.668], [2.09, 4.513, 15.833], [3.757, 5.473, 14.098], [8.931, 8.455, 20.038], [10.194, 10.352, 15.152], [9.359, 3.579, 13.528], [4.985, 4.708, 19.219], [7.834, 9.279, 15.5], [3.173, 2.409, 17.832], [5.672, 6.576, 16.496], [5.06, 3.538, 13.537], [8.604, 5.881, 19.485], [3.489, 9.246, 14.559], [5.456, 0.099, 14.622], [8.343, 4.352, 13.042], [4.928, 8.333, 12.396], [3.698, 5.062, 19.073], [4.98, 9.228, 14.604], [3.798, 6.95, 17.344], [4.436, 1.628, 13.536], [3.872, 1.808, 16.733], [4.914, 4.691, 14.22]]}, "structure_after_r2SCAN": {"cell_angstrom": [10.5, 10.5, 29.0], "elements": "Si O O O O Si O Si O O O O O O O O Si O O O O Si Si O Si Si Si Si O O O O O O O O O Si O O O Si Si O O O Si O Si Si Si Si O O Si O O O O O O O Si Si O O Si Si O Si O O O O O O O Hf O O O O O O Hf Hf Hf Hf Hf Hf Hf O O Hf Hf Hf Hf Hf Hf Hf Hf Hf Hf O O O O O Hf O O O Hf O O Hf O O O O O O O O O O O O O Hf O O Hf O O O O O Hf O O O O O O O O O B B O O Zr O O O O O B O B O Zr B B", "tags": "000001100110010111111111100010001000000110111110011101001001010011111110221112121112121112222121111112212212211121221112221222122211222211122112111111111111111111111", "positions_angstrom": [[9.438, 1.567, 7.441], [3.667, 6.087, 7.601], [10.252, 8.343, 5.821], [7.912, 2.169, 7.594], [0.241, 3.894, 8.722], [0.598, 7.471, 14.261], [4.893, 8.518, 16.02], [0.986, 3.529, 7.349], [6.335, 0.138, 7.356], [5.754, 7.785, 11.511], [5.179, 0.934, 11.804], [3.45, 8.221, 9.124], [4.907, 9.695, 5.464], [1.303, 2.217, 10.844], [9.073, 8.654, 8.32], [1.901, 3.668, 13.099], [1.999, 4.773, 14.313], [7.055, 2.59, 11.547], [0.478, 4.78, 11.07], [2.564, 0.462, 12.932], [1.178, 8.523, 13.131], [6.171, 6.579, 10.566], [7.618, 4.075, 11.524], [0.96, 5.941, 13.879], [9.972, 4.838, 9.759], [6.342, 1.71, 7.711], [2.511, 9.424, 8.534], [1.383, 8.343, 6.024], [9.507, 7.735, 14.319], [2.467, 2.821, 7.471], [5.47, 8.047, 7.404], [5.261, 2.635, 6.895], [8.46, 9.798, 13.024], [9.355, 0.16, 6.661], [1.267, 4.969, 6.675], [10.402, 2.577, 6.585], [9.43, 6.233, 9.061], [3.481, 10.419, 5.876], [10.253, 1.352, 8.835], [1.786, 10.341, 9.658], [5.003, 6.204, 9.557], [2.72, 5.62, 6.354], [0.032, -0.153, 16.626], [8.614, 4.129, 10.257], [5.955, 1.742, 9.307], [3.624, 8.655, 12.055], [0.832, 3.384, 11.875], [7.583, 8.795, 6.075], [6.082, 9.27, 6.54], [6.402, 1.304, 10.812], [2.546, 9.367, 13.037], [8.76, 7.633, 9.491], [2.229, 6.995, 5.59], [10.154, 0.218, 11.197], [9.071, 9.065, 6.732], [2.196, 9.582, 5.305], [7.233, 1.419, 15.944], [1.453, 8.596, 7.63], [3.56, 4.339, 5.688], [7.226, 7.23, 9.558], [3.37, 10.364, 7.516], [9.103, 8.377, 10.886], [4.518, 7.212, 8.413], [3.714, 2.834, 6.374], [7.526, 0.107, 10.721], [4.23, 0.527, 17.199], [8.792, 9.887, 11.447], [8.827, 9.21, 14.476], [1.644, -0.112, 16.683], [0.634, 0.909, 10.12], [6.542, 5.262, 11.383], [3.457, 1.497, 5.445], [-0.356, 9.602, 21.675], [3.148, 1.828, 21.884], [1.069, 0.385, 19.53], [5.45, 5.283, 18.507], [4.884, 7.532, 19.978], [6.647, 0.356, 23.264], [3.055, 8.999, 18.54], [6.642, 9.602, 21.677], [10.026, 9.18, 17.628], [4.762, 0.579, 20.038], [8.687, 3.15, 20.073], [4.894, 6.763, 23.695], [6.722, 0.286, 19.782], [3.146, 0.354, 23.263], [6.804, 7.316, 19.184], [6.935, 3.807, 19.115], [-0.324, 1.834, 19.287], [1.395, 8.193, 22.16], [8.396, 2.946, 22.18], [8.393, 4.32, 23.649], [1.396, 1.506, 23.699], [1.696, 4.092, 17.816], [4.895, 8.193, 22.16], [9.948, 4.908, 19.7], [6.287, 10.293, 16.409], [2.77, 8.701, 16.489], [8.587, 2.708, 16.435], [3.132, 0.426, 19.029], [2.944, 7.092, 19.322], [6.644, 5.612, 23.274], [3.144, 5.613, 23.274], [8.863, 0.38, 19.801], [8.394, 6.762, 23.695], [4.894, 9.567, 23.627], [5.681, 4.982, 15.143], [1.393, 4.32, 23.648], [4.896, 2.945, 22.18], [7.52, 4.066, 17.297], [1.049, 3.198, 19.966], [1.277, 8.046, 20.085], [-0.356, 5.612, 23.273], [3.555, 2.045, 15.442], [3.143, 4.353, 21.695], [-0.354, 0.356, 23.263], [6.552, 9.433, 18.372], [9.944, 1.267, 17.267], [1.264, 7.75, 15.711], [-0.356, 4.354, 21.693], [4.895, 4.321, 23.648], [6.645, 4.355, 21.694], [0.966, 5.802, 18.796], [-0.355, 1.831, 21.884], [8.398, 9.565, 23.628], [1.394, 6.762, 23.693], [4.97, 3.468, 19.894], [3.145, 7.076, 21.878], [-0.356, 7.076, 21.876], [8.395, 8.192, 22.16], [9.363, 3.399, 14.83], [6.869, 7.024, 17.287], [1.397, 2.945, 22.18], [8.396, 1.505, 23.702], [6.645, 7.076, 21.877], [6.647, 1.83, 21.885], [10.018, 2.832, 12.636], [5.3, 8.183, 13.713], [-0.34, 9.232, 19.571], [4.898, 1.505, 23.702], [1.396, 9.568, 23.628], [6.889, 1.855, 18.661], [-0.335, 3.64, 17.986], [3.14, 9.601, 21.675], [1.718, 4.339, 15.873], [3.545, 5.311, 14.326], [8.425, 8.226, 20.04], [9.955, 10.216, 15.131], [9.219, 3.54, 13.494], [4.486, 4.524, 19.198], [7.586, 9.167, 15.485], [2.782, 2.246, 17.776], [5.278, 6.387, 16.449], [4.83, 3.413, 13.524], [8.083, 5.647, 19.519], [3.243, 9.093, 14.528], [5.207, -0.06, 14.611], [8.281, 4.374, 12.977], [4.869, 8.207, 12.42], [3.204, 4.903, 19.055], [4.727, 9.06, 14.632], [3.399, 6.826, 17.317], [4.235, 1.486, 13.496], [3.514, 1.636, 16.686], [4.713, 4.513, 14.282]]}, "run_times": ["melt and quench of 2 cells with the learned potential PET-MAD, 64 runs (165 atoms): 2,003 to 8,393 s each on 4 vCPUs (AMD EPYC, Intel Xeon).", "r²SCAN relaxation, 128 runs (165 atoms): 113 to 844 s each on 16 vCPUs (AMD EPYC, Intel Xeon).", "HSE06 single point, 4 runs (165 atoms): 447 to 680 s each on 16 vCPUs (AMD EPYC, Intel Xeon)."]}